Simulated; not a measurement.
{"formula": "BaNbSbO6", "space_group": "P-31c", "property": "point defect", "of": {"defect": "N on O's site"}, "method": {"name": "r²SCAN supercell at one k-point, searched from several starting structures in PBEsol, relaxed in VASP, given its energies by single points in our DFT code, corrected for its size, and set against HSE06's band edges", "program": "VASP 6.6.1 for the supercells' structures, with our DFT code for their energies, our DFT code for the band edges and the permittivity, and pydefect 0.10.1 for the correction", "known_error": "Twenty-four acceptors' levels were 0.26 eV from measured ones on average, and mostly too deep; formation energies were 0.5 eV off for Schottky and Frenkel pairs, nearly all in halides, and a like calculation of neutral oxygen vacancies was 0.8 eV off. All those tests but the oxygen vacancies' had VASP's energies for the supercells, and not our DFT code's. The cells weren't relaxed again in our DFT code, which would usually change the energies only slightly. A capture's relaxation and emission peak are more sensitive to that."}, "notes": ["Charges from +3 to −1 were calculated, in a supercell of 72 atoms whose images lie 10.7 Å apart. There, at one mean-value k-point, away from Γ, VASP relaxed 18 defect structures with PBEsol, and then, with r²SCAN, the best at each charge that the defect held. A relaxation stops, often at its first step in the second functional, once it is predicted to gain under 4 meV more in the first or 8 meV in the second, and that gain is counted. One that runs out of steps may have up to 50 meV left. The size correction (after Kumagai and Oba) uses a static permittivity of 12.2 to 15.5 by axis.", "The remaining notes are on the crystal's structure and ground state.", "In a wide-gap oxide of Ti, V, Nb, Ta, Mo or W, the gap in r²SCAN is typically 0 to 15% below the measured edge of absorption, by our tests."], "caution": "Some of these results are doubtful; see the notes after them.", "structure": {"cell": {"a": 5.368, "c": 11.401}, "sites": [["Ba", "2b", 0, 0, 0], ["Nb", "2c", "1/3", "2/3", 0.25], ["Sb", "2d", "2/3", "1/3", 0.25], ["O", "12i", 0.0012, 0.393, 0.6523]], "relaxed_in": "r²SCAN", "starting_structure": "a calculated one from the Alexandria database"}, "values": {"host_band_gap_eV": 4.21, "stable_charges": null, "transition_levels": [{"charges": "+3/+2", "above_valence_band_eV": null, "below_conduction_band_eV": null}, {"charges": "+2/+1", "above_valence_band_eV": null, "below_conduction_band_eV": null}, {"charges": "+1/0", "above_valence_band_eV": 1.96, "below_conduction_band_eV": 2.25}, {"charges": "0/-1", "above_valence_band_eV": 2.18, "below_conduction_band_eV": 2.02}], "formation_energy_with_fermi_level_at_valence_band_top_eV": {"+3": null, "+2": 0.37, "+1": null, "0": 3.94, "-1": 6.13}, "formation_energy_with_fermi_level_in_mid_gap_eV": 3.94, "growth_for_these_energies": {"favours_the_defect": "most", "chemical_potentials_from_elements_at_0_K_eV": {"N": -1.03, "O": -2.35}, "in_equilibrium_with": ["the phases into which the crystal would decompose, in its place", "N₂ gas at 1000 K and 1 bar", "elemental Sb", "solid BaNb₂O₆ from the Materials Project", "solid BaSb₂O₆ from the Materials Project", "solid Ba₅Nb₄O₁₅ from the Materials Project"]}, "unpaired_electrons": {"+3": null, "+2": 1, "+1": null, "0": 1, "-1": 0}, "capture_of_a_carrier": {"charge_before": -1, "captures": "hole", "zero_phonon_line_eV": 2.18, "relaxation_energy_eV": 1.08, "mean_phonon_energy_meV": 54, "huang_rhys_factor": 20.0, "classical_barrier_to_nonradiative_capture_eV": 0.28, "emission_peak_if_radiative_eV": 1.11, "emission_width_at_300_K_eV": 0.64}}, "ground_state": {"method": "r²SCAN", "program": "our DFT code", "energy_above_hull_meV_per_atom": 47, "magnetic_order": "none"}, "notes_on_the_results": {"notes": ["Aligned by the mean electrostatic potential, HSE06's valence-band top lies 0.77 eV below r²SCAN's, and its conduction-band bottom 0.35 eV above r²SCAN's, whose gap is 3.08 eV with the supercell's settings. These values leave out spin–orbit coupling, which hardly changes the ground state's gap. Unless it is said below, a deep level stays put while those edges move, so its depth changes by that edge's shift.", "The formation energies and levels are from single points in our DFT code with r²SCAN, at the same k-point, on the structures that VASP relaxed: the perfect cell's and the defect's at charges of +3, +2, +1, 0 and −1. The elements' energies are our DFT code's too, as the chemical potentials are. The structures, the spins, the orbitals that decide which states count and the relaxation that follows a capture are VASP's. So are r²SCAN's own gap and band edges above, and the energy by which the perfect crystal traps a carrier, which therefore compares only roughly with the energies here.", "At a charge of −1, it has 1 Nb at 1.90 Å, 1 Sb at 2.00 Å and 1 Ba at 2.74 Å, where O had 1 Sb at 1.99 Å, 1 Nb at 2.00 Å and 1 Ba at 2.73 Å. At a charge of 0, with one unpaired electron and 66% of the atoms' spin on one N, it has 1 Nb at 2.01 Å, 1 Sb at 2.02 Å, 1 O at 2.38 Å and 1 Ba at 2.88 Å, where O had 1 Sb at 1.99 Å, 1 Nb at 2.00 Å, 1 O at 2.51 Å and 1 Ba at 2.73 Å. At a charge of +1, it has 1 O at 1.39 Å, 1 Nb at 2.05 Å and 1 Sb at 2.06 Å, where O had 1 Sb at 1.99 Å, 1 Nb at 2.00 Å and 1 Ba at 2.73 Å (of which 1 Ba is now 5.08 Å away), and lies 2.4 Å off the site, and one O atom has moved 1.0 Å away from the defect's site. At a charge of +2, with one unpaired electron and 88% of the atoms' spin on one N and one O, it has 1 O at 1.32 Å, 1 Sb at 2.03 Å and 1 Nb at 2.04 Å, where O had 1 Sb at 1.99 Å, 1 Nb at 2.00 Å and 1 Ba at 2.73 Å (of which 1 Ba is now 4.44 Å away), and lies 1.7 Å off the site. At a charge of +3, it has 1 O at 1.21 Å and 1 Nb at 2.16 Å, where O had 1 Sb at 1.99 Å, 1 Nb at 2.00 Å and 1 Ba at 2.73 Å (of which 1 Ba is now 4.64 Å away and 1 Sb is now 2.21 Å away), and lies 2.0 Å off the site, and one O atom has moved 0.8 Å away from the defect's site.", "These energies put the crystal 47 meV per atom above its competing phases of other formulas, so it is taken as level with them, which narrows the chemical potentials' range or fixes them.", "At a charge of −1 the defect can capture a hole from the valence-band top, which frees 2.18 eV. The atoms then move, by 5.2 amu^½ Å in mass-weighted distance, and give 1.08 eV to phonons, so the emission peaks at 1.11 eV. Of that relaxation, 0.38 eV is the correction for the cell's size, mostly for the ions' polarisation beyond it. The motion and its forces are only those within the cell. By the forces that set off that motion, the phonons' mean energy is 54 meV, and so the Huang–Rhys factor is 20. That makes the band 0.57 eV wide at half its height in the cold, and 0.64 eV at 300 K. The two states' parabolas cross 0.28 eV up, which is the classical barrier to capture without light. Any error in HSE06's gap passes into these energies. Stiff modes rule the phonons' mean energy, so the Huang–Rhys factor is a lower bound. The hole is taken from its band's edge, though by this method it first traps itself in this crystal, by 0.80 eV, which would lower the zero-phonon line by as much. In our tests in GaN, this method's emission peaks were 0.15 to 0.9 eV too low.", "At a charge of +3 at least one starting structure didn't settle, or rearranged the whole cell, and is left out.", "N₂ and O₂ are taken as no richer than at 1000 K and 1 bar, and all else is at 0 K. With the Fermi level near enough to the valence-band top its energy is below zero, so it would form until it had pushed the Fermi level back.", "The size correction reaches 1.5 eV, so the energy at a charge of +3 is less sure. By this method, the last hole at a charge of +3 is bound hardly more deeply, if at all, than one that traps itself in the perfect crystal, which gains 0.80 eV with its self-interaction avoided. So it may belong or pass to the host, and that charge may not be stable. The charge 0 is stable by only 0.11 eV, which is within this method's error, so it may not be stable at all. At a charge of +1 and +3 it has moved so far that it is really an interstitial beside a vacancy. Only the nearest neighbours are listed, so longer bonds may be left out. In such a compound of Nb, HSE06's gap may be too wide as well as too narrow, and the levels' depths err with it. The edges' error also passes into the formation energies of charged states, and of those with a shallow or localised carrier.", "With two or more holes, this defect may have a lower structure than the search found, since the atoms around it can then bond or move in more ways than were tried. So the values that this is likeliest to change aren't given, and the others are for the structures that were found."]}, "run_times": {"this_property": ["Our DFT code, r²SCAN single point (18 atoms, 48 k-points): 11 s on 4 vCPUs (AMD EPYC).", "Our DFT code, HSE06 single point (18 atoms, 32 k-points): 29 s on 16 vCPUs (AMD EPYC).", "Our DFT code, r²SCAN single point with band energies (18 atoms, 75 k-points, bands at 4 k-points): 9 s on 4 vCPUs (AMD EPYC).", "Our DFT code, r²SCAN DFPT Γ-point phonons, permittivity and Born charges with their ground state (18 atoms, 48 k-points, further k-points of its own for the field's response): 33 s on 16 vCPUs (AMD EPYC).", "pydefect, finite-size charge corrections, 20 runs: 2 to 3 s each on 4 vCPUs, summing to 48 s.", "Our DFT code, r²SCAN single point, 6 runs (72 atoms, 1 k-point): from 31 s to 63 s (spin-polarised) on 4 vCPUs (Intel Xeon), summing to 4.3 min.", "Its runs, timed or not, include those on the perfect crystal, and any on an element, but not those behind its hull of competing phases."]}}